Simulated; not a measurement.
{"fragment": "CH3O", "formula": "CH3O", "covered_by": "acac*, 5 in the cell, or 3.1 a nm²", "abbreviations": {"acac": "acetylacetonate, C5H7O2"}, "face": "Ir(111)", "about": "Part of a network of reactions for the thermal atomic layer deposition of Ir on itself. The slab was cut from the crystal at rev-vdW-DF2's lattice (a = 3.859 Å), and is 11.1 Å thick, with its lowest 67% of atoms held. In rev-vdW-DF2's tests of this slab with Cl, CO and an adatom, a finer k-mesh than the energies' moved an energy of adsorption by up to 0.02 eV (1.0%), a wider cell (where the site was the same) by 0.05 eV (2.3%), and more held layers by 0.06 eV (2.9%), where the percentages are of those energies' mean size.", "method": "Plane-wave PAW DFT in our DFT code. rev-vdW-DF2 made the structures and vibrations, from starts that learned potentials proposed, and r²SCAN+rVV10, optB88-vdW and RPBE are single points on those structures. optB88-vdW is close kin to rev-vdW-DF2, so their agreement shows little. RPBE has no dispersion, so it binds large fragments too weakly, to the slab and to each other. A star marks what is adsorbed. Energies are electronic, with no zero-point energy unless they say so. PET-MAD ran with D3 dispersion. The slab is Ir150, with its lowest 100 atoms held, in a cell of 1.61 nm² by 30 Å, with a dipole correction. Its k-mesh is 2×2 shifted for structures and 3×3 shifted for energies, which are extrapolated from a Gaussian smearing of 0.2 eV. Each energy had a search for lower electronic states. rev-vdW-DF2's also tested for a magnet, and the other methods have spin only where it found one. In a bond or a structure the slab's atoms are marked (s) and the layer's (l), and z is from the slab's highest atom under the layer alone. Atoms count as bonded within 1.22 times the sum of their covalent radii plus 0.1 Å, and hollows of different stacking aren't told apart. Wavenumbers are with the slab held still, so by the reduced mass the stretch of a bond to one of its atoms is too low, by up to about half where that atom is much the lighter. The layer is held still too, so the stretch of a heavy atom's bond to one of its light atoms can be several times too low. The layer's copies are spectators, and whatever the equation names is added to them. Every structure has that same count, which stay whole on the slab but are arranged anew, and its energy is taken against the layer alone, as its own search arranged it, which needn't be the lowest way. What is added can squeeze the spectators into the rest of a small cell, which can cost more than on a wide face at this coverage. Only a metal atom that is added, bare or in a complex, may bond to spectators, and not if one of its ligands is their like. Any other bond to one counts as another species, and so as another step. Whether such a layer would form, or last at a process's temperature, isn't tested here.", "the_layer_alone_in_rev-vdW-DF2": {"copies_by_their_bonds": {"C to 1 Ir; O to 1 Ir (×2)": 3, "C to 1 Ir (×2); O to 1 Ir (×2)": 2}}, "known_errors": ["Against 9 binding energies of H, O and small molecules on Ru, Rh and Ir, derived from measurements, the mean absolute error was 0.33 eV (29% of the mean size) in rev-vdW-DF2, 0.49 (43%) in r²SCAN+rVV10, 0.33 (29%) in optB88-vdW and 0.29 (25%) in RPBE. In rev-vdW-DF2, all of them were too strong. RPBE's error is mostly that of NH₃ and two alkanes, which it binds too weakly or not at all. In rev-vdW-DF2, 7 differences between them of over 0.2 eV (0.61 on average) were 25% off, and 100% had the right sign. So rev-vdW-DF2 missed our pass mark (0.2 eV and 25%, with differences under 50% off and 85% right in sign). Trends between faces are barely tested. No measured case had a halogen, a precursor or a large ligand, or was on Mo or a compound.", "That check is of clean faces. Among spectators only two values were checked, water's binding among O on Ru and CO's barrier to burning among O on Rh (with 0.44 of a layer, against the measured 0.5), and the mean absolute error was 0.18 eV (20% of the mean size) in rev-vdW-DF2, 0.33 (37%) in r²SCAN+rVV10, 0.18 (21%) in optB88-vdW and 0.27 (30%) in RPBE. These are too few for a pass.", "A lower arrangement may exist. A fragment that is no step's reactant has seldom had such a start.", "Of 161 random states and tops on covered faces, a search twice as long from another seed found one lower by over 0.1 eV for 29 (18%), by 1.12 eV at most, and only a higher one for 25. It found one for 1 of the 2 that had none.", "In 14 random cases with no spin in the narrower cells, VASP's r²SCAN+rVV10 gave the saddles' heights over their two ends within 0.008 eV of this program's on average (1.0% of their mean size), and 0.04 eV at worst."], "search": "The learned potential PET-MAD relaxed 73 starts, and then 32 changes to the lowest. Some were set aside, as a spectator broke up (18 starts); it bonded to a spectator (6 starts). Another learned potential relaxed the lowest again. DFT relaxed 4 of the proposed structures.", "reaction": "CH4(g) + H2O(g) → CH3O* + 1.5 H2(g)", "its_energy_eV": {"covered": {"rev-vdW-DF2": 1.38, "r²SCAN+rVV10": 1.36, "optB88-vdW": 1.35, "RPBE": 2.61, "range": "1.26 eV, 75% of their mean size (0.03 eV without RPBE)", "signs": "agree"}, "clean": {"rev-vdW-DF2": 1.13, "r²SCAN+rVV10": 1.09, "optB88-vdW": 1.07, "RPBE": 1.99}}, "rise_from_the_clean_face_eV": {"rev-vdW-DF2": 0.25, "r²SCAN+rVV10": 0.27, "optB88-vdW": 0.28, "RPBE": 0.62, "range": "0.37 eV, 104% of their mean size (0.03 eV without RPBE)", "signs": "agree"}, "in_rev-vdW-DF2": {"bonded": "O to 1 Ir", "bonded_on_the_clean_face": "O to 3 Ir", "bonds_to_the_slab_Å": {"O5–Ir(s)": [2.04]}, "own_bonds_Å": {"C1–H2": 1.11, "C1–H3": 1.12, "C1–H4": 1.12, "C1–O5": 1.38}, "bader_charge_e": -0.49, "bader_charges_e": {"C1": 0.55, "H2": -0.02, "H3": -0.02, "H4": 0.0, "O5": -0.99}, "work_function_eV": {"the_layer_alone": 3.24, "with_it": 3.27}, "wavenumbers_cm-1": "148 169 259 299 380 421 1049 1105 1115 1366 1371 1387 2700 2706 2857", "to_the_nearest_spectators_Å": ["H4–H(l) 2.22", "O5–H(l) 2.24", "O5–H(l) 2.32"], "structure_Å": "C1 0.00 0.00 2.57; H2 0.02 0.10 3.67; H3 -0.87 -0.64 2.27; H4 0.90 -0.58 2.24; O5 -0.05 1.25 1.98; Ir(s) -0.01 1.28 -0.05; H(l) 1.14 -2.70 2.85; H(l) -1.39 2.95 2.55; H(l) 1.94 1.65 3.10"}, "notes": ["Some of the clean face's values are from a cell of another width."], "run_times": ["a search for a fragment's layers with the learned potential PET-MAD (276 atoms): 7,503 s on 16 vCPUs (AMD EPYC).", "anneals by molecular dynamics, and relaxations with a learned potential, and not DFT (220 atoms): 168 s on one shared H100.", "relaxations with a learned potential, and not DFT, 2 runs (220 to 225 atoms): 4 to 5 s each on one shared H100.", "rev-vdW-DF2 relaxation of a slab in our DFT code, 9 runs (220 to 225 atoms): 433 to 1,259 s each on 16 vCPUs (AMD EPYC, Intel Xeon).", "a run of our DFT code that needed more memory (220 atoms): 724 s on 32 vCPUs (AMD EPYC).", "rev-vdW-DF2 single point on a slab in our DFT code, with a search for lower electronic states (220 atoms): 925 s on 60 vCPUs (Intel Xeon).", "a search for a fragment's poses with the learned potential PET-MAD (155 atoms): 706 s on 16 vCPUs (Intel Xeon).", "a search for a fragment's poses among spectators with the learned potential PET-MAD (225 atoms): 2,627 s on 16 vCPUs (Intel Xeon).", "rev-vdW-DF2 single point on a slab in our DFT code, with a search for lower electronic states, 2 runs (220 to 225 atoms): 994 to 3,268 s each on 32 vCPUs (AMD EPYC, Intel Xeon).", "r²SCAN+rVV10 single point on a slab in our DFT code, with a search for lower electronic states, 2 runs (220 to 225 atoms): 401 to 532 s each on 32 vCPUs (AMD EPYC).", "optB88-vdW single point on a slab in our DFT code, with a search for lower electronic states, 2 runs (220 to 225 atoms): 138 to 193 s each on 32 vCPUs (AMD EPYC, Intel Xeon).", "RPBE single point on a slab in our DFT code, with a search for lower electronic states, 2 runs (220 to 225 atoms): 125 to 128 s each on 32 vCPUs (AMD EPYC).", "rev-vdW-DF2 single point on a slab in our DFT code, with a search for lower electronic states (220 atoms): 176 s on 16 vCPUs (AMD EPYC).", "rev-vdW-DF2 force constants of an adsorbate by finite differences in our DFT code (225 atoms): 3,751 s on 16 vCPUs (Intel Xeon)."]}